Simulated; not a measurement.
{"film": "amorphous In–Ga–Zn oxide (In:Ga:Zn = 1:2:1)", "defect": "two H in an oxygen vacancy", "series": "Pairs of H in oxygen vacancies in amorphous In–Ga–Zn oxide (In:Ga:Zn = 1:2:1), from site to site", "method": "Plane-wave PAW DFT in our DFT code, at the one k-point (¼, ¼, ¼) and at the film's own fixed lattice. r²SCAN found the structures, with the middle of a smooth cutoff at 330 eV in the searches and then at 540 eV. HSE06, DD-PBE0 and HISS are single points at those structures, at 510 eV. DD-PBE0 has 1/ε∞ = 0.287 of exact exchange, by the film's calculated ε∞, and HISS is a double range-separated hybrid. An even number of electrons was relaxed without spin, and then tested for a lower magnetic state in r²SCAN, but in the hybrids only at saddles with a narrow gap. \"HSE06, relaxed\" is no single point, but has each structure converged again in HSE06. At each charge DFT relaxed starting structures about the site, and for a full shell that stayed there a learned potential proposed more. The lowest form at the site was taken, which needn't be the lowest in the cell. Where hops were searched, it then settled, step by step, into any lower minimum that it reaches with its electrons kept, either over less than 0.2 eV or, if that minimum is no hop away, by a way no higher than its lowest hop. Values are for the settled form unless they say otherwise. At charge 0 only forms with both H on metals were searched, and others may lie lower. At +2, which was searched less widely, the pair is H₂, or one H on metal with a hydroxyl near it. A formation energy has the Fermi level at the conduction edge, counts O from ½O₂ and H from ½H₂ at rest, and has Kumagai and Oba's correction for a charge's images. A level (q/q′) is the Fermi level at which those charges tie. Levels are counted from the same method's conduction edge in the perfect cell, with its atoms at rest, so a negative one is in the gap and a positive one in the band. That edge is at Γ, from a 2×2×2 mesh. Electrons that spread over more than a quarter of the atoms are the band's, and give no value. Atoms' shares and charges, lengths and harmonic wavenumbers are r²SCAN's. A free energy adds the ideal gas and three modes for each atom that comes or goes, and no other change in the film's vibrations or edges. To see whether the glass itself had relaxed, each full shell's form was undone, with any missing O put back in the best of up to 25 holes. A form one hop away wasn't, and may include such a gain. It's the end of one of the lowest few hops, and others may end lower. In, Ga and Zn count as bonded to O within 2.65, 2.35 and 2.5 Å, and to H within 2.45, 2.2 and 2.25. A bond to O is broken or made if it passes that by 0.15 Å on both sides. Coordinates are in Å from the O, the vacant site, the H or the middle of two H.", "film's_making": "The film is modelled by 8 cubic, periodic and stoichiometric cells of 171 atoms, with no surface and no hydrogen of their own. A learned potential cooled each from a melt, at 10 K/ps from 1,900 to 700 K, at no pressure. r²SCAN relaxed the cells to zero pressure, though a cube keeps a shear stress of about 1 GPa, and aged them: it put a vacancy (neutral, and +2) or a proton at each O, or a hydride beside each metal atom, relaxed, undid that and relaxed again, and kept any form that was over 0.04 eV lower with no O–O or metal–metal bond. A wider search can still find lower ones. A sputtered or ALD film isn't made so, and its structure may differ.", "known_errors": "At 34 sites r²SCAN's search was repeated with twice the effort and another seed. Of their 60 forms, 49 kept their energy within 0.05 eV. Seven came out lower, by up to 0.4 eV (about 30% of r²SCAN's gap), and four higher, by up to 0.75. Forms in five compositions were relaxed again in cells eight times as large, in r²SCAN at the lower cutoff and with no new search. Some bare vacancies then gave their electrons to the band, and fell by 0.4 to 1.5 eV (30% of r²SCAN's gap or more), so the small cell can hold forms that a film wouldn't. They were all three neutral ones whose filled level lay within 0.3 eV of the conduction edge, three of 13 from there to 0.7, and seven of nine at +1 within 0.6, but none of 13 deeper forms. With electrons kept at the defect, 39 levels moved by 0.05 eV (root mean square; 4% of that gap), and 81 formation energies by 0.06, but 20 others, in which more than five atoms move over 0.5 Å, by 0.18 (15%). At the same structures, 16 r²SCAN levels differed in VASP by 0.04 eV, and 40 formation energies by 0.07 (root mean squares; 3 and 5% of the gap). From each method's conduction edge, 29 levels lay on average 0.57 eV higher in r²SCAN than in the RPA with G₀W₀'s edge, and 0.40 higher in HSE06 (19 and 14% of G₀W₀'s gap). DD-PBE0's and HISS's differed from the RPA's by 2 and 5% of it (root mean squares), though their gaps are 17% wider.", "lab_check": "We found no measured thermodynamic level or formation energy of this defect in an amorphous film, so those and their trends with composition are unchecked. HSE06's gap of amorphous InGaZnO₄ is 21% under measured ones, and DD-PBE0's and HISS's are 8 to 9% over.", "cell": {"atoms": "In18 Ga36 Zn18 O99", "side_Å": 12.86, "film's_density_g/cm³": 5.66}, "site": "cell 1, site 132 (InGa2Zn), an O that was chosen at random, apart from its cell's others", "that_O_in_the_perfect_film": {"its_metals_(and_how_many_O_each_has)": "Ga at 1.84 Å (4 O), Ga at 1.93 Å (5 O), In at 2.10 Å (5 O), Zn at 2.30 Å (5 O)", "Bader_charge_e": -1.32, "electron's_potential_energy_over_the_mean_at_O_eV": -0.26, "atoms_within_3.5_Å_xyz": "O 0.00 0.00 0.00; Ga 1.52 -0.50 0.92; Ga -1.66 0.19 0.97; In -0.02 -0.88 -1.90; Zn 0.01 2.15 -0.80; O -1.75 1.87 0.13; O 1.29 0.61 2.34; O 0.15 1.24 -2.60; O 1.79 -2.27 0.64; O -1.12 -1.35 2.39; O -0.56 -2.74 -1.04; O -1.98 -0.57 -2.50; O 1.98 2.55 -0.54; O 3.25 0.21 0.55; O -3.27 -0.65 0.35; O -1.93 0.99 2.64; O 1.79 -1.72 -2.38"}, "cell's_gap_eV": {"r²SCAN": 1.49, "HSE06": 2.67, "DD-PBE0": 3.74, "HISS": 3.58, "HSE06, relaxed": 2.74}, "calculated_static_permittivity_in_the_correction": 12.2, "charges": [{"charge": "+2", "starting_structures": "31, of which 1 went to another place or bonding", "hydrogen_is": "one H on metal and a hydroxyl", "hydrogen": [{"nearest_O_Å": 2.456, "its_metals": "Ga at 1.58 Å (3 O), In at 2.01 Å (5 O)", "other_H_Å": 2.619, "Bader_charge_e": -0.46}, {"nearest_O_Å": 0.999, "next_O_Å": 1.62, "between_those_O_Å": 2.59, "nearest_O's_metals": "Ga at 1.89 Å (4 O), Ga at 2.19 Å (5 O)", "other_H_Å": 2.619, "Bader_charge_e": 0.62}], "from_the_chosen_site_Å": 0.89, "film's_change": {"furthest_move": "O by 1.80 Å", "move_over_0.5_Å": "4 O and 1 Zn", "bonds_broken": "2 Ga–O and 3 Zn–O", "bonds_made": "1 In–O, 2 Ga–O and 3 Zn–O"}, "H's_wavenumbers_cm⁻¹": [3034, 1897, 1284, 932, 910, 634], "formation_energy_eV": {"r²SCAN": 2.59, "HSE06": 2.83, "DD-PBE0": 3.75, "HISS": 3.74, "HSE06, relaxed": 2.9}, "of_which_the_images'_correction_in_r²SCAN_eV": 0.38, "to_add_for_a_free_energy_eV": {"for its O, against 0.2 bar of O₂": {"100 °C": -0.4}, "for its H, against 0.05 bar of H₂": {"100 °C": 0.77}, "note": "Those two gases can't be in equilibrium together. In H₂, water sets a far lower potential for O, which wasn't calculated."}}, {"charge": "+1", "starting_structures": "2, of which 1 trapped their charge elsewhere in the film and 1 gave electrons to the conduction band", "no_form": "r²SCAN found none here, and the hybrids weren't tried."}, {"charge": "0", "starting_structures": "39", "hydrogen_is": "two H on metals", "hydrogen": [{"nearest_O_Å": 2.571, "its_metals": "Ga at 1.55 Å (3 O)", "other_H_Å": 2.359, "Bader_charge_e": -0.43}, {"nearest_O_Å": 2.456, "its_metals": "Ga at 1.60 Å (3 O), In at 1.91 Å (4 O)", "other_H_Å": 2.359, "Bader_charge_e": -0.46}], "from_the_chosen_site_Å": 0.32, "film's_change": {"furthest_move": "O by 0.82 Å", "move_over_0.5_Å": "2 O", "bonds_broken": "1 Ga–O and 3 Zn–O"}, "atoms_within_3.5_Å_xyz": "H -0.88 -0.50 0.60; H 0.88 0.50 -0.60; Ga 1.41 -0.15 0.76; In -0.13 -0.51 -1.87; Ga -1.99 0.52 1.00; O 0.98 0.87 2.20; O 1.58 -1.95 0.63; O -0.68 -2.40 -1.11; O -1.78 2.12 0.14; Zn -0.12 2.67 -0.92; O -0.05 1.59 -2.59; O -2.12 -0.16 -2.26; O 1.61 -1.49 -2.45; O 3.18 0.55 0.66; O 1.81 2.89 -0.55", "H's_wavenumbers_cm⁻¹": [1941, 1865, 1090, 816, 688, 538], "formation_energy_eV": {"r²SCAN": 3.76, "HSE06": 3.6, "DD-PBE0": 3.59, "HISS": 3.67, "HSE06, relaxed": 3.6}, "a_lower_form_one_hop_away": {"hop": "from two H on metals to one H on metal and a hydroxyl", "barrier_in_r²SCAN_eV": 1.09, "formation_energy_eV": {"r²SCAN": 3.5, "HSE06": 3.23, "DD-PBE0": 3.24, "HISS": 3.35, "HSE06, relaxed": 3.23}}, "to_add_for_a_free_energy_eV": {"for its O, against 0.2 bar of O₂": {"100 °C": -0.4}, "for its H, against 0.05 bar of H₂": {"100 °C": 0.66}, "note": "Those two gases can't be in equilibrium together. In H₂, water sets a far lower potential for O, which wasn't calculated."}}], "level_(+2/0)_from_the_conduction_edge_eV": {"r²SCAN": 0.59, "HSE06": 0.38, "DD-PBE0": -0.08, "HISS": -0.04, "HSE06, relaxed": 0.35}, "that_level_with_the_lower_forms_one_hop_away_eV": {"r²SCAN": 0.46, "HSE06": 0.2, "DD-PBE0": -0.26, "HISS": -0.19, "HSE06, relaxed": 0.17}, "stable_charge_at_the_conduction_edge,_before_any_hop": {"r²SCAN": "+2", "HSE06": "+2", "DD-PBE0": "0", "HISS": "0", "HSE06, relaxed": "+2"}, "those_methods_agree_on_it": false, "formation_energy_of_this_site's_vacancy_with_no_H,_before_any_settling_elsewhere,_by_charge_eV": {"+2": {"r²SCAN": 3.63, "HSE06": 3.89, "DD-PBE0": 4.85, "HISS": 5.01, "HSE06, relaxed": 3.96}, "0": {"r²SCAN": 3.4, "HSE06": 3.16, "DD-PBE0": 3.23, "HISS": 3.52, "HSE06, relaxed": 3.16}}, "energy_of_filling_it_from_H₂,_for_each_H,_with_electrons_at_the_conduction_edge_eV": {"from charge 0 to 0": {"r²SCAN": 0.18, "HSE06": 0.22, "DD-PBE0": 0.18, "HISS": 0.07, "HSE06, relaxed": 0.22}, "from charge +2 to 0": {"r²SCAN": 0.06, "HSE06": -0.15, "DD-PBE0": -0.63, "HISS": -0.67, "HSE06, relaxed": -0.18}}, "note_on_the_runs": "A run of rough relaxations has up to four, with the time of all and the steps of the longest.", "run_times": ["rough r²SCAN relaxations of a search, in our DFT code, 29 runs (171 to 172 atoms): 63 to 702 s each on 8 vCPUs (AMD EPYC).", "relaxations with a learned potential, and not DFT, 2 runs (172 atoms): 4 to 5 s each on one shared H100.", "r²SCAN relaxation and single point, in our DFT code, 3 runs (171 to 172 atoms): 248 to 271 s each on 8 vCPUs (AMD EPYC).", "single points in HSE06, DD-PBE0, HISS, with the search for lower states, in our DFT code, 3 runs (171 to 172 atoms): 39 to 43 s each on one H200.", "HSE06 relaxation and single point, in our DFT code, 3 runs (171 to 172 atoms): 20 to 29 s each on one H200.", "r²SCAN force constants by finite differences, in our DFT code, 3 runs (171 to 172 atoms): 257 to 601 s each on 8 vCPUs (AMD EPYC).", "the molecule O₂ in each method, in our DFT code (2 atoms): 88 s on one H200.", "the molecule H₂ in each method, in our DFT code (2 atoms): 43 s on one H200.", "r²SCAN relaxation and single point, in our DFT code (171 atoms): 17 s on one H200.", "single points in r²SCAN, HSE06, DD-PBE0, HISS, with the search for lower states, in our DFT code (171 atoms): 133 s on one H200.", "single points in HSE06, with the search for lower states, in our DFT code (171 atoms): 36 s on one H200."]}